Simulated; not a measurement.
{"formula": "LaPtCl", "space_group": "R-3m", "property": "relaxed structure and formation energy", "method": {"name": "r²SCAN+rVV10", "program": "our DFT code", "known_error": "On layered crystals in our tests, it missed measured formation enthalpies by 0.08 eV per atom and volumes by 1.9% on average. Its competing phases and elements may have used any of our builds. Put on one zero, their energies agreed within 0.13 meV per atom in nine of ten, but about one magnetic run in fifty ended in another state."}, "notes": ["The values with spin–orbit coupling rest on a further run, with no atom moved. All the others leave it out. In our tests on six compounds, our DFT code and VASP differed by 0.01 eV per atom on average in the coupling's effect on the formation energy.", "The hull is built from a list of measured and predicted phases of these elements, in the same method. Most of those were relaxed by a learned potential and then loosely by DFT, which in a few left the potential's cell as it was.", "In our tests the cohesive energies of 22 transition metals missed by 0.4 eV per atom on average, and a compound carries its elements' errors in proportion.", "The formation energy is relative to double hcp La, fcc Pt and Cl₂ molecules.", "Our list of phases has no other structure of this formula, so none was compared.", "In our tests on compounds of Rh, Ir, Pd, Pt or Au with oxygen or a halogen, the gap in r²SCAN+rVV10 was typically 30 to 50% narrower than HSE06's, which may itself be too wide."], "structure": {"cell": {"a": 4.32, "c": 29.633}, "sites": [["La", "6c", 0, 0, 0.0693], ["Pt", "6c", 0, 0, 0.3501], ["Cl", "6c", 0, 0, 0.2091]], "relaxed_in": "r²SCAN+rVV10", "before_relaxation": {"source": "a calculated one from the Alexandria database", "space_group": "R-3m", "cell": {"a": 4.337, "c": 32.072}, "sites": [["La", "6c", 0, 0, 0.065], ["Pt", "6c", 0, 0, 0.3498], ["Cl", "6c", 0, 0, 0.2168]]}}, "values": {"formation_energy_eV_per_atom": -1.868, "energy_above_hull_meV_per_atom": 67, "cohesive_energy_eV_per_atom": 5.76, "band_gap_eV": 1.29, "gap_is_direct": false, "least_direct_gap_eV": 1.54, "density_g_per_cm3": 7.68, "volume_Å3_per_atom": 26.61, "magnetic_order": "none", "formation_energy_with_spin_orbit_eV_per_atom": -1.842, "band_gap_with_spin_orbit_eV": 1.27, "least_direct_gap_with_spin_orbit_eV": 1.47, "dimensions_of_bonding": 2, "is_polar": false, "nearest_neighbours_Å": {"Pt–Pt": 2.68, "La–Pt": 2.94, "La–Cl": 2.98}, "neighbours": {"La": "3 Pt at 2.94 Å and 3 Cl at 2.98 Å", "Pt": "3 Pt at 2.68 Å and 3 La at 2.94 Å", "Cl": "3 La at 2.98 Å"}, "lowest_mixture_of_other_formulas": [{"formula": "La5Pt4Cl4", "space_group": "I4/mcm", "share_of_atoms": 0.433, "formation_energy_eV_per_atom": -1.902, "structure_is_by_analogy": true}, {"formula": "LaPt2", "space_group": "Fd-3m", "share_of_atoms": 0.3, "formation_energy_eV_per_atom": -1.15, "structure_is_from": "the Materials Project"}, {"formula": "LaCl3", "space_group": "P6_3/m", "share_of_atoms": 0.267, "formation_energy_eV_per_atom": -2.871, "structure_is_from": "the Materials Project"}], "energy_above_that_mixture_meV_per_atom": 67}, "notes_on_the_results": {"notes": ["DFT reaches this structure both by itself and after a learned potential has taken the relaxation's first steps. No distortion of lower symmetry was looked for, except any that an order of spins or orbitals brings, so the crystal may be unstable against one.", "Through its 3 Cl, La shares corners with 6 La (La–Cl–La 93°). That count leaves out Pt.", "The strongest bonds, judged by their lengths, form layers, and the shortest contact between those is Cl–Cl at 3.54 Å.", "No moments survive from a start with parallel spins.", "The band gap is indirect, from a point near k = (0.14, 0.14, 1.5) to the zone-boundary point k = (0, 0.5, 1). The least direct gap lies at a point near k = (0, 0.4, 0.67). Here k is in the reciprocal axes of the conventional cell."]}, "run_times": {"relaxation_and_ground_state": ["The learned potential PET-MAD, first guess at the structure, which DFT may not use (6 atoms): 11 s on 4 vCPUs (AMD EPYC).", "Our DFT code, r²SCAN+rVV10 single point, 3 runs (6 atoms): from 6 s (49 k-points) to 15 s (64 k-points, spin-polarised) on 4 vCPUs (Intel Xeon), summing to 30 s.", "Our DFT code, r²SCAN+rVV10 relaxation, 4 runs (6 atoms): from 6 s (49 k-points, 2 steps) to 27 s (196 k-points, 10 steps) on 4 vCPUs (Intel Xeon), summing to 54 s.", "Our DFT code, r²SCAN+rVV10 relaxation (6 atoms, 338 k-points, 2 steps): 5 s on 16 vCPUs (Intel Xeon).", "Our DFT code, r²SCAN+rVV10 single point with band energies, 3 runs (6 atoms, 64 k-points): from 7 s (bands at 12 k-points) to 16 s (bands at 49 k-points) on 4 vCPUs (Intel Xeon), summing to 34 s.", "Our DFT code, r²SCAN+rVV10+SOC single point with band energies (6 atoms, 49 k-points, bands at 12 k-points): 15 s on 4 vCPUs (Intel Xeon).", "Together these used 11 vCPU-minutes."]}}